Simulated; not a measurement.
{"formula": "GaAlN2", "space_group": "P3m1", "property": "second-order optical susceptibility", "method": {"name": "r²SCAN perturbation theory to third order, for the electrons at low frequency with the ions held", "program": "The DFT code for the response for the crystal's structure, with our own scripts for the figures over directions", "known_error": "In our tests on 17 crystals with gaps over 1.5 eV in r²SCAN, a main entry was typically 15% from the one measured with infrared light and at worst 3 times it, in NaNO₂, and small entries were far rougher."}, "notes": ["The response has local fields but no excitons, and keeps r²SCAN's own gap, which is about 3.4 eV on its k-mesh, though a mesh can miss the band edges.", "d is half of χ⁽²⁾, in Voigt's notation with x along a and z along c. Symmetry, and Kleinman's at low frequency, gives the entries that aren't listed, and all change sign in the inverted crystal.", "A powder's d is Kurtz and Perry's root mean square over orientations, which ignores phase matching. The largest d is a size, without its sign.", "Miller's ratio is the powder's d over the cube of the mean linear susceptibility.", "The remaining notes are on the crystal's structure and ground state.", "The gap in r²SCAN is typically 20 to 30% too narrow, by our tests."], "structure": {"cell": {"a": 3.143, "c": 5.093}, "sites": [["Ga", "1a", 0, 0, 0], ["Al", "1b", "1/3", "2/3", 0.498], ["N", "1a", 0, 0, 0.3851], ["N", "1b", "1/3", "2/3", 0.8698]], "relaxed_in": "r²SCAN", "starting_structure": "a calculated one from the Materials Project"}, "values": {"powder_d_pm_per_V": 1.19, "largest_d_with_pump_and_harmonic_polarised_alike_pm_per_V": 1.79, "light_polarised_for_that_d": "at θ = 69° from z and φ = 30° from x", "d_pm_per_V": {"d22": 1.38, "d31": -0.7, "d33": -0.18}, "refractive_indices_for_light_polarised": {"across c": 2.174, "along c": 2.208}, "miller_ratio_pm_per_V": 0.022}, "ground_state": {"method": "r²SCAN", "program": "dft", "energy_above_hull_meV_per_atom": 8, "magnetic_order": "none"}, "notes_on_the_results": {"notes": ["The structure was relaxed with older ones."]}, "run_times": {"this_property": ["r²SCAN DFPT Raman tensors and χ⁽²⁾ with their ground state (4 atoms, 75 k-points, further k-points of its own for the field's response): 28 s on 16 vCPUs (Intel Xeon)."]}}